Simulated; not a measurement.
{"series": "Exchange of NEtMe in M(NEtMe)4 with H2S, in the gas", "what_changes": "the central atom, M", "about": "These values are gathered from the members' own records, and the series may have further members that aren't given here. A pair of members is compared in the methods that have both. The methods disagree on it if two put it in opposite orders, each by more than any stated margin, and it's otherwise too close to tell if one is within that margin. Signs are counted likewise. A percentage is null where the mean size is within the margin. Agreement between methods doesn't show that they're right.", "quantities": [{"quantity": "the reaction's enthalpy at 298 K, in kJ/mol", "methods_and_checks": ["Single points, in Gaussian bases, on PBE0-D3(BJ) structures, with shared vibrational and spin–orbit terms. CCSD(T) is in a triple-zeta basis, with MP2's correction to quadruple zeta. A member may never have been made. The check that follows covers only the members that are marked as within it. On 30 measured exchange enthalpies (nearly all the mean, per ligand, of replacing all of a centre's halides, methyls or hydrides with HF or water), ωB97M-V is off by a mean of 5 kJ/mol (11%), and passes the marks that were set beforehand."], "members": [{"member": "Ti(NEtMe)4", "ωB97M-V": -40.6, "PBE0-D3(BJ)": -45.9, "r²SCAN-D4": -46.0, "ωB97M(2)": -46.5}, {"member": "Zr(NEtMe)4", "ωB97M-V": -48.5, "PBE0-D3(BJ)": -53.1, "r²SCAN-D4": -53.6, "ωB97M(2)": -51.0}, {"member": "Hf(NEtMe)4", "ωB97M-V": -42.4, "PBE0-D3(BJ)": -47.9, "r²SCAN-D4": -47.1, "ωB97M(2)": -43.4}, {"member": "Si(NEtMe)4", "ωB97M-V": 7.4, "PBE0-D3(BJ)": -3.6, "r²SCAN-D4": -0.6, "ωB97M(2)": 4.3}, {"member": "Ge(NEtMe)4", "ωB97M-V": -26.6, "PBE0-D3(BJ)": -37.7, "r²SCAN-D4": -35.1, "ωB97M(2)": -29.4}, {"member": "Sn(NEtMe)4", "ωB97M-V": -63.3, "PBE0-D3(BJ)": -72.8, "r²SCAN-D4": -70.3, "ωB97M(2)": -64.8}], "agreement": {"margin": 4.0, "all methods": {"on_each_member's_sign": {"agree": 5, "disagree": 0, "too_close_to_tell": 1}, "on_each_pair's_order": {"agree": 14, "disagree": 0, "too_close_to_tell": 1}}, "PBE0-D3(BJ) against ωB97M-V": {"on_each_member's_sign": {"agree": 5, "disagree": 0, "too_close_to_tell": 1}, "on_each_pair's_order": {"agree": 14, "disagree": 0, "too_close_to_tell": 1}, "mean_difference": -7.83, "mean_absolute_difference_as_percent_of_the_mean_size": 20.5, "mean_absolute_difference_in_changes_between_members_as_percent_of_their_mean_size": 12.7}, "r²SCAN-D4 against ωB97M-V": {"on_each_member's_sign": {"agree": 5, "disagree": 0, "too_close_to_tell": 1}, "on_each_pair's_order": {"agree": 14, "disagree": 0, "too_close_to_tell": 1}, "mean_difference": -6.45, "mean_absolute_difference_as_percent_of_the_mean_size": 16.9, "mean_absolute_difference_in_changes_between_members_as_percent_of_their_mean_size": 7.0}, "ωB97M(2) against ωB97M-V": {"on_each_member's_sign": {"agree": 6, "disagree": 0}, "on_each_pair's_order": {"agree": 14, "disagree": 0, "too_close_to_tell": 1}, "mean_difference": -2.8, "mean_absolute_difference_as_percent_of_the_mean_size": 7.3, "mean_absolute_difference_in_changes_between_members_as_percent_of_their_mean_size": 7.0}}}, {"quantity": "the saddle point's enthalpy over the separate reactants at 298 K, in kJ/mol", "methods_and_checks": ["Single points, in Gaussian bases, on PBE0-D3(BJ) structures, with shared vibrational and spin–orbit terms. CCSD(T) is in a triple-zeta basis, with MP2's correction to quadruple zeta. A member may never have been made. The check that follows covers only the members that are marked as within it. A check on 9 measured activation energies (of β-hydride elimination from alkyls of B, Al and Ga, and of the decay of SiH4, Si2H6 and GeH4) missed its marks, as only 5 gave a saddle in PBE0. With ωB97M-V added for such saddles, 9 of the same cases give one, and ωB97M-V is off by a mean of 10 kJ/mol (6.3%), and most on Si2H6, whose saddle lies under its products. Its changes between like molecules are 83% off, and too few are clear for a verdict. Any complex of the two reactants isn't calculated here. Where a Lewis acid meets a base such as NH3 or H2O, the barrier from their complex can be higher by 100 kJ/mol or more."], "members": [{"member": "Ti(NEtMe)4", "ωB97M-V": 10.0, "PBE0-D3(BJ)": -5.4, "r²SCAN-D4": -7.9, "ωB97M(2)": 7.4}, {"member": "Zr(NEtMe)4", "ωB97M-V": 4.0, "PBE0-D3(BJ)": -9.3, "r²SCAN-D4": -11.4, "ωB97M(2)": 4.0}, {"member": "Hf(NEtMe)4", "ωB97M-V": 7.7, "PBE0-D3(BJ)": -8.8, "r²SCAN-D4": -9.9, "ωB97M(2)": 4.8}, {"member": "Sn(NEtMe)4", "note": "The saddle lies below the separate reactants, which first bind to each other.", "ωB97M-V": -1.4, "PBE0-D3(BJ)": -19.7, "r²SCAN-D4": -20.9, "ωB97M(2)": -4.0}], "agreement": {"margin": 4.0, "all methods": {"on_each_member's_sign": {"agree": 0, "disagree": 2, "too_close_to_tell": 2}, "on_each_pair's_order": {"agree": 3, "disagree": 0, "too_close_to_tell": 3}}, "PBE0-D3(BJ) against ωB97M-V": {"on_each_member's_sign": {"agree": 0, "disagree": 2, "too_close_to_tell": 2}, "on_each_pair's_order": {"agree": 3, "disagree": 0, "too_close_to_tell": 3}, "mean_difference": -15.9, "mean_absolute_difference_as_percent_of_the_mean_size": 274.9, "mean_absolute_difference_in_changes_between_members_as_percent_of_their_mean_size": 42.5}, "r²SCAN-D4 against ωB97M-V": {"on_each_member's_sign": {"agree": 0, "disagree": 2, "too_close_to_tell": 2}, "on_each_pair's_order": {"agree": 3, "disagree": 0, "too_close_to_tell": 3}, "mean_difference": -17.6, "mean_absolute_difference_as_percent_of_the_mean_size": 304.8, "mean_absolute_difference_in_changes_between_members_as_percent_of_their_mean_size": 33.2}, "ωB97M(2) against ωB97M-V": {"on_each_member's_sign": {"agree": 2, "disagree": 0, "too_close_to_tell": 2}, "on_each_pair's_order": {"agree": 3, "disagree": 0, "too_close_to_tell": 3}, "mean_difference": -2.02, "mean_absolute_difference_as_percent_of_the_mean_size": 35.1, "mean_absolute_difference_in_changes_between_members_as_percent_of_their_mean_size": 23.0}}}]}